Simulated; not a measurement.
{"formula": "TlNbO(P2O7)", "space_group": "P2_1/c", "property": "elastic stiffness", "method": {"name": "r²SCAN, from the stresses under strains of about 1% with the atoms relaxed, at 0 K", "program": "dft", "known_error": "In our tests of r²SCAN on semiconductors and insulators without moments, the bulk modulus was typically 6% from the measured one (167 crystals), and the shear modulus 4%, mostly too high (57)."}, "notes": ["The constants are the independent ones, in Voigt's notation, with x along a and y in the plane of a and b.", "The first three moduli are a polycrystal's, as Hill's means of Reuss's and Voigt's bounds, and they give the sound speeds and the Debye temperature. The hydrostatic bulk modulus is a single crystal's, in the limit of zero pressure. The minimum conductivity is Cahill's estimate of what vibrations alone would carry in the same solid fully disordered, at high temperature, and isn't the crystal's.", "An elastically stable crystal can still have unstable vibrations.", "The values leave out spin–orbit coupling.", "The remaining notes are on the crystal's structure and ground state.", "In a wide-gap oxide of Ti, V, Nb, Ta, Mo or W, the gap in r²SCAN is typically 0 to 15% below the measured edge of absorption, by our tests."], "caution": "The crystal's structure or ground state is in some doubt; see the notes after the results.", "values": {"bulk_modulus_GPa": 34.3, "shear_modulus_GPa": 24.8, "young_modulus_GPa": 59.9, "poisson_ratio": 0.21, "elastically_stable": true, "elastic_constants_GPa": {"C11": 70.0, "C12": 21.1, "C13": 5.1, "C22": 79.9, "C23": 39.8, "C33": 50.3, "C44": 31.4, "C55": 23.1, "C66": 38.3, "C15": 2.6, "C25": 4.0, "C35": 0.8, "C46": 7.1}, "density_g_per_cm3": 4.42, "hydrostatic_bulk_modulus_GPa": 31.6, "bulk_modulus_bounds_GPa": [31.6, 36.9], "shear_modulus_bounds_GPa": [22.0, 27.5], "universal_anisotropy_index": 1.4, "bulk_over_shear_modulus": 1.38, "young_moduli_along_x_y_z_GPa": [63.4, 43.9, 30.0], "linear_compressibilities_along_x_y_z_per_TPa": [13.0, -0.14, 18.7], "longitudinal_sound_speed_km_per_s": 3.9, "transverse_sound_speed_km_per_s": 2.37, "mean_sound_speed_km_per_s": 2.62, "debye_temperature_K": 314, "minimum_lattice_thermal_conductivity_W_per_m_K": 0.78}, "structure": {"cell": {"a": 5.081, "b": 12.828, "c": 12.047, "beta": 111.08}, "sites": [["Tl", "4e", 0.2454, 0.1147, 0.0221], ["Nb", "4e", 0.4061, 0.0736, 0.7029], ["P", "4e", 0.0797, 0.7516, 0.7915], ["P", "4e", 0.191, 0.0865, 0.3867], ["O", "4e", 0.0632, 0.5157, 0.134], ["O", "4e", 0.0759, 0.2002, 0.3401], ["O", "4e", 0.1589, 0.2017, 0.6762], ["O", "4e", 0.2351, 0.6663, 0.3761], ["O", "4e", 0.2557, 0.6651, 0.7649], ["O", "4e", 0.3558, 0.0504, 0.3092], ["O", "4e", 0.3653, 0.1011, 0.5152], ["O", "4e", 0.4551, 0.0541, 0.8517]], "relaxed_in": "r²SCAN", "starting_structure": "a calculated one from the Materials Project"}, "ground_state": {"method": "r²SCAN", "program": "dft", "energy_above_hull_meV_per_atom": 5, "magnetic_order": "none"}, "notes_on_the_results": {"notes": ["The remaining notes are on the crystal's structure and ground state.", "The crystal lies 5 meV per atom above another structure of this formula, one from OQMD in space group C2/m."]}, "run_times": {"this_property": ["r²SCAN relaxation in a fixed cell for the elastic constants, 9 runs (48 atoms, 36 k-points): from 30 s (1 step) to 3.6 min (8 steps) on 16 vCPUs (Intel Xeon), summing to 22 min."]}}